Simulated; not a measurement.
{"formula": "Ca3NbN3", "space_group": "Cmcm", "property": "infrared spectrum", "method": {"name": "r²SCAN, from the harmonic vibrations at Γ and the Born charges", "program": "dft", "known_error": "In our tests of r²SCAN on 200 measured infrared and Raman lines of 41 crystals, half of the frequencies were within 1.6% and nine in ten within 7%, soft ones worst, but no intensity was compared with a measurement."}, "notes": ["By symmetry, the optical modes are 7Ag + 7B1g + 2B2g + 5B3g, seen in Raman spectra alone; 4B1u + 6B2u + 6B3u, seen in infrared spectra alone; and 2Au, seen in neither.", "Only a few kinds of bond are examined in naming a mode's motion, so it may also stretch others.", "The lines are at their harmonic, transverse frequencies. Stability away from Γ wasn't calculated. Intensities are areas, averaged over directions and for a mole of the formula as it's written. A relative one has the largest as 100, and is null where symmetry forbids the line. Brackets give the direction of the field that is absorbed. Only the main shares of the kinetic energy are given."], "caution": "Some of these results are doubtful; see the notes after them.", "structure": {"cell": {"a": 8.756, "b": 10.628, "c": 5.134}, "sites": [["Ca", "4c", 0, 0.107, 0.25], ["Ca", "8g", 0.2201, 0.3885, 0.25], ["Nb", "4c", 0, 0.6915, 0.25], ["N", "4c", 0, 0.8739, 0.25], ["N", "8g", 0.2033, 0.6175, 0.25]], "relaxed_in": "r²SCAN", "starting_structure": "a calculated one from the Open Quantum Materials Database"}, "values": {"infrared_active_lines": 16, "strongest_line_cm-1": 657, "its_intensity_km_per_mol": 1510, "total_intensity_km_per_mol": 6223, "highest_polar_longitudinal_frequency_cm-1": 767, "lines": [{"frequency_cm-1": 34, "symmetry": "B1g", "relative_intensity": null, "raman_active": true, "kinetic_energy": "Ca 73%, N 18%"}, {"frequency_cm-1": 123, "symmetry": "B3g", "relative_intensity": null, "raman_active": true, "kinetic_energy": "Nb 78%, Ca 22%"}, {"frequency_cm-1": 138, "symmetry": "B3u (∥ a)", "relative_intensity": 11, "raman_active": false, "kinetic_energy": "Ca 81%"}, {"frequency_cm-1": 139, "symmetry": "Ag", "relative_intensity": null, "raman_active": true, "kinetic_energy": "Nb 66%, Ca 19%", "motion": "shifts NbN₃ groups"}, {"frequency_cm-1": 158, "symmetry": "B1g", "relative_intensity": null, "raman_active": true, "kinetic_energy": "Nb 56%, Ca 25%, N 19%", "motion": "shifts NbN₃ groups"}, {"frequency_cm-1": 174, "symmetry": "B2g", "relative_intensity": null, "raman_active": true, "kinetic_energy": "Ca 97%"}, {"frequency_cm-1": 183, "symmetry": "B1g", "relative_intensity": null, "raman_active": true, "kinetic_energy": "Ca 71%, N 21%"}, {"frequency_cm-1": 187, "symmetry": "B1u (∥ c)", "relative_intensity": 3, "raman_active": false, "kinetic_energy": "N 65%, Nb 27%", "motion": "bends NbN₃ groups"}, {"frequency_cm-1": 188, "symmetry": "Ag", "relative_intensity": null, "raman_active": true, "kinetic_energy": "Ca 98%"}, {"frequency_cm-1": 194, "symmetry": "B1u (∥ c)", "relative_intensity": 2, "raman_active": false, "kinetic_energy": "Ca 90%"}, {"frequency_cm-1": 195, "symmetry": "B3g", "relative_intensity": null, "raman_active": true, "kinetic_energy": "Ca 93%"}, {"frequency_cm-1": 196, "symmetry": "B2u (∥ b)", "relative_intensity": 3, "raman_active": false, "kinetic_energy": "Ca 92%"}, {"frequency_cm-1": 207, "symmetry": "B1g", "relative_intensity": null, "raman_active": true, "kinetic_energy": "Ca 95%"}, {"frequency_cm-1": 209, "symmetry": "B2u (∥ b)", "relative_intensity": 23, "raman_active": false, "kinetic_energy": "Ca 63%, Nb 30%"}, {"frequency_cm-1": 210, "symmetry": "B1u (∥ c)", "relative_intensity": 74, "raman_active": false, "kinetic_energy": "Ca 53%, Nb 36%"}, {"frequency_cm-1": 211, "symmetry": "Au", "relative_intensity": null, "raman_active": false, "kinetic_energy": "Ca 99%"}, {"frequency_cm-1": 214, "symmetry": "B3u (∥ a)", "relative_intensity": 25, "raman_active": false, "kinetic_energy": "Ca 69%, N 23%"}, {"frequency_cm-1": 237, "symmetry": "Ag", "relative_intensity": null, "raman_active": true, "kinetic_energy": "Ca 75%"}, {"frequency_cm-1": 239, "symmetry": "B3g", "relative_intensity": null, "raman_active": true, "kinetic_energy": "Ca 58%, N 27%"}, {"frequency_cm-1": 240, "symmetry": "B3g", "relative_intensity": null, "raman_active": true, "kinetic_energy": "N 92%", "motion": "turns NbN₃ groups"}, {"frequency_cm-1": 243, "symmetry": "B1u (∥ c)", "relative_intensity": 0, "raman_active": false, "kinetic_energy": "N 98%", "motion": "turns NbN₃ groups"}, {"frequency_cm-1": 255, "symmetry": "B2g", "relative_intensity": null, "raman_active": true, "kinetic_energy": "N 97%", "motion": "turns NbN₃ groups"}, {"frequency_cm-1": 273, "symmetry": "B3u (∥ a)", "relative_intensity": 4, "raman_active": false, "kinetic_energy": "Ca 82%, Nb 16%"}, {"frequency_cm-1": 275, "symmetry": "B2u (∥ b)", "relative_intensity": 8, "raman_active": false, "kinetic_energy": "Ca 94%"}, {"frequency_cm-1": 286, "symmetry": "Au", "relative_intensity": null, "raman_active": false, "kinetic_energy": "N 99%", "motion": "turns NbN₃ groups"}, {"frequency_cm-1": 288, "symmetry": "Ag", "relative_intensity": null, "raman_active": true, "kinetic_energy": "Ca 99%"}, {"frequency_cm-1": 302, "symmetry": "B2u (∥ b)", "relative_intensity": 16, "raman_active": false, "kinetic_energy": "N 94%", "motion": "bends NbN₃ groups"}, {"frequency_cm-1": 312, "symmetry": "B3u (∥ a)", "relative_intensity": 2, "raman_active": false, "kinetic_energy": "N 81%, Ca 17%", "motion": "turns NbN₃ groups"}, {"frequency_cm-1": 327, "symmetry": "B1g", "relative_intensity": null, "raman_active": true, "kinetic_energy": "N 69%, Ca 29%", "motion": "turns NbN₃ groups"}, {"frequency_cm-1": 350, "symmetry": "B3g", "relative_intensity": null, "raman_active": true, "kinetic_energy": "N 76%, Ca 19%", "motion": "bends NbN₃ groups"}, {"frequency_cm-1": 357, "symmetry": "Ag", "relative_intensity": null, "raman_active": true, "kinetic_energy": "N 88%", "motion": "bends NbN₃ groups"}, {"frequency_cm-1": 436, "symmetry": "B1g", "relative_intensity": null, "raman_active": true, "kinetic_energy": "N 94%", "motion": "bends NbN₃ groups"}, {"frequency_cm-1": 447, "symmetry": "B3u (∥ a)", "relative_intensity": 43, "raman_active": false, "kinetic_energy": "N 91%", "motion": "bends NbN₃ groups"}, {"frequency_cm-1": 621, "symmetry": "B1g", "relative_intensity": null, "raman_active": true, "kinetic_energy": "N 76%, Nb 23%", "motion": "stretches Nb–N antisymmetrically"}, {"frequency_cm-1": 657, "symmetry": "B2u (∥ b)", "relative_intensity": 100, "raman_active": false, "kinetic_energy": "N 80%, Nb 20%", "motion": "stretches Nb–N antisymmetrically"}, {"frequency_cm-1": 661, "symmetry": "B3u (∥ a)", "relative_intensity": 97, "raman_active": false, "kinetic_energy": "N 81%, Nb 18%", "motion": "stretches Nb–N antisymmetrically"}, {"frequency_cm-1": 662, "symmetry": "Ag", "relative_intensity": null, "raman_active": true, "kinetic_energy": "N 82%, Nb 18%", "motion": "stretches Nb–N antisymmetrically"}, {"frequency_cm-1": 764, "symmetry": "B2u (∥ b)", "relative_intensity": 0, "raman_active": false, "kinetic_energy": "N 100%", "motion": "stretches Nb–N symmetrically"}, {"frequency_cm-1": 772, "symmetry": "Ag", "relative_intensity": null, "raman_active": true, "kinetic_energy": "N 99%", "motion": "stretches Nb–N symmetrically"}]}, "ground_state": {"method": "r²SCAN", "program": "dft", "energy_above_hull_meV_per_atom": 5, "magnetic_order": "none"}, "notes_on_the_results": {"notes": ["The second strongest line, at 661 cm⁻¹, is 97% as strong as the strongest, so a small error could make them change places.", "The Born charges, as means over directions and each element's atoms, are 2.45 for Ca, −0.08 for Nb and −2.42 for N. A line's dipole needn't follow from the mean Born charges, since their principal values run from 1.48 to 2.95 for Ca, from −4.97 to 2.82 for Nb and from −4.00 to −1.02 for N.", "The remaining notes are on the crystal's structure and ground state.", "At its size, the gap in r²SCAN is typically 20 to 40% too narrow, by our tests, and can be under half the real one."]}, "run_times": {"this_property": ["r²SCAN DFPT Γ-point phonons, permittivity and Born charges with their ground state (14 atoms, 90 k-points, 432-point k-mesh for the density and further k-points of its own for the field's response): 2.3 min on 16 vCPUs (AMD EPYC)."]}}